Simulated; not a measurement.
{"formula": "LiTl3Pu2S6", "space_group": "C2/m", "property": "altermagnetism and spin splitting", "method": {"name": "r²SCAN+rVV10", "program": "dft", "known_error": "Its classing of a given order agreed with a second analysis for all 137 antiferromagnets in our tests, so it is as sure as the calculated order and structure."}, "notes": ["These values belong to the calculated collinear order, which may well not be the real one, and another order would have others.", "The values leave out spin–orbit coupling.", "The remaining notes are on the crystal's structure and ground state.", "A partly filled 5f shell has several states in r²SCAN, and a calculation can end in one that is up to 0.1 eV per atom above the lowest, with another gap and another ranking of the magnetic orders.", "The moments on plutonium are the spins alone, without the orbital moment, which opposes the spin and is usually as large or larger. The real moments on plutonium, and their order, may be quite different, or they may vanish. With five 5f electrons plutonium's real moment is about 1 μB at most, and with six it is zero, so a larger spin here doesn't mean a larger real moment.", "r²SCAN puts the filled 5f levels of plutonium too high and the empty ones too low, so the real gap may be much wider than r²SCAN's.", "r²SCAN+rVV10 can choose the wrong magnetic order, or give one to a crystal that really has none."], "values": {"is_altermagnet": false, "largest_spin_moment_within_a_sphere_μB": 4.03}, "structure": {"cell": {"a": 6.814, "b": 12.056, "c": 7.707, "beta": 107.36}, "sites": [["Li", "2a", 0, 0, 0], ["Tl", "2d", 0, 0.5, 0.5], ["Tl", "4h", 0, 0.1599, 0.5], ["Pu", "4g", 0, 0.3338, 0], ["S", "4i", 0.2764, 0, 0.808], ["S", "8j", 0.241, 0.1746, 0.203]], "relaxed_in": "r²SCAN+rVV10", "starting_structure": "a calculated one from the Alexandria database"}, "ground_state": {"method": "r²SCAN+rVV10", "program": "dft", "energy_above_hull_meV_per_atom": 18, "magnetic_order": "antiferromagnetic"}, "notes_on_the_results": {"notes": ["In the calculated order, spins are parallel out to 3.96 Å, and opposed in all of the Pu–Pu pairs at 4.01 Å. The real crystal's pattern can be another.", "It isn't an altermagnet, since a translation takes one spin's atoms to the other's, which makes the two spins' bands the same at every k-point. None of the orders that were searched is one."]}}